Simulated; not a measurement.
{"material": "amorphous SiO₂/largely crystalline HfO₂ with an oxide layer of 75% V and 25% Zr", "family": "dipole layers between amorphous silica and largely crystalline hafnia", "design": {"dopant": "Zr", "codopant": "V", "share": 75}, "added_cations_1e14_per_cm2": {"V": 5.44, "Zr": 1.81}, "method": "Learned potentials made this structure. NEP89 quenched the two films, and PET-MAD relaxed them, and then, with every mass set to 25 u, melted the middle of the stack at 5000 K, held it at 3200 K for 4.5 ps, cooled it to 1400 K in 9 ps and then to 100 K, and relaxed it. r²SCAN at 500 eV (PAW, Γ point, dipole correction) then relaxed it for up to 12 steps, towards 0.12 eV/Å. Atoms tagged 0 stayed where the potentials put them, and those tagged 2 moved as one body. The undoped stacks' and crystalline oxides' values were calculated beforehand in the DFT code, with the same PAW files. A threshold shift is the vacuum step of a blank, which is the same stack with a layer of HfO₂, less this stack's.", "check_against_measurements": "This method missed its check: for six elements, differences between mean shifts were 0.32 V off, where 0.25 was allowed and predicting no change gives 0.44. That supports a large change's direction, and not its size. The other quantities are unchecked. No measured shift was compared for V. No measured shift was compared for Zr.", "limits": "There is no silicon channel, gate metal or fixed charge, and the layer was put at the interface by hand. The potentials have no explicit long-range electrostatics. PET-MAD's energies favour large dipoles more than r²SCAN's do, so it probably exaggerates differences between layers. The slab's free faces can set its gap. The melt's height is fixed by an assumed volume for each oxide, which the added thickness mostly repeats.", "note": "This is one small glass. Its step scatters from glass to glass by 0.6 to 1.2 V, depending on the layer, so only the mean of many is a prediction. A state's shares are as the DFT code divides it among the atoms, and another division would give other shares.", "zero_of_the_shifts": "The blank only adds HfO₂ to HfO₂, which should shift nothing, yet its vacuum step lies 0.26 ± 0.05 V from that of the stack with no layer, for an unknown cause. So the zero of these shifts is unsure by about that much, and those from the blank were mostly more negative than the measured ones. This layer's mean shift is negative from the blank and positive from the stack with no layer, so the calculation doesn't show which way it moves a threshold.", "threshold_shift_of_all_cells_V": {"mean": -0.141, "standard_error": 0.065, "cells": 125, "mean_from_the_stack_with_no_layer": 0.126}, "r2SCAN": {"vacuum_step_hafnia_less_silica_eV": -1.112, "slab_gap_eV": 1.596, "highest_filled_state_shares": {"O": 0.95, "Si": 0.0, "Hf": 0.04, "V": 0.0, "Zr": 0.0}, "lowest_empty_state_shares": {"O": 0.21, "Si": 0.0, "Hf": 0.02, "V": 0.77, "Zr": 0.0}, "threshold_shift_V": 0.564, "largest_force_left_eV_per_angstrom": 0.094, "dopants": {"V": {"effective_coordination_number": 3.65, "oxygen_bond_angstrom": 1.711, "share_of_its_oxygens_on_Si": 0.22, "share_of_its_oxygens_on_Hf": 0.61}, "Zr": {"effective_coordination_number": 5.47, "oxygen_bond_angstrom": 2.067, "share_of_its_oxygens_on_Si": 0.08, "share_of_its_oxygens_on_Hf": 0.92}}, "Si_O_Si_bridges": 45, "oxygens_on_one_Si": 6, "O_O_bonds": 0}, "structure_from_the_learned_potentials": {"cell_angstrom": [10.5, 10.5, 30.0], "elements": "O O Si Si O O O O O Si O O O Si Si Si O O Si O Si O O Si O Si O Si O O O O O O O Si Si O Si O Si Si Si O O O Si Si O Si O O O O Si O O Si O O O O O O Si O O O O O Si O Hf O O O O Hf Hf Hf O O O O O Hf O Hf O Hf O O O O Hf Hf O O Hf O O O Hf Hf Hf O O O O Hf O O Hf O O Hf Hf O O O O O O O O Hf O Hf O O O O Hf O O O Hf Hf O Hf O O Hf O O V O O O V O O O O O V O O Zr O O O O Zr V V O V O O O", "tags": "010111000101001111101011001110110110000000100001010000011011101101010011221212221111212121112222121211121222112221121122122111121112122122211212111111111111111111111111111", "positions_angstrom": [[4.548, 9.423, 6.385], [9.87, 3.532, 9.422], [1.286, 8.733, 8.994], [0.603, 2.558, 9.853], [1.42, 2.237, 14.157], [4.124, 10.382, 9.93], [8.358, 1.677, 8.555], [8.595, 7.397, 7.848], [8.01, 4.345, 7.66], [4.193, 6.402, 10.37], [7.079, 8.586, 5.895], [0.273, 1.517, 11.032], [4.397, 6.359, 8.772], [4.321, 5.8, 7.275], [10.22, 5.068, 13.618], [4.893, 9.455, 11.026], [8.747, 8.816, 9.814], [7.541, 5.199, 12.18], [8.461, 6.46, 11.905], [0.946, 1.65, 8.537], [9.364, 7.419, 9.262], [2.76, 8.645, 8.306], [6.008, 1.588, 9.778], [4.313, 2.778, 12.729], [8.089, 6.135, 5.669], [7.242, 4.876, 6.316], [6.499, 9.763, 10.952], [4.385, 1.489, 9.82], [4.392, 9.851, 12.529], [6.336, 0.711, 5.413], [2.799, 2.152, 16.434], [2.734, 5.89, 10.898], [6.229, 2.314, 7.452], [4.474, 7.93, 10.793], [9.241, 3.804, 13.887], [0.662, 1.818, 6.926], [0.393, 9.435, 6.319], [3.767, 2.085, 8.387], [6.037, 2.273, 5.855], [2.039, 2.406, 6.35], [8.977, 3.139, 8.124], [6.831, 1.205, 8.453], [0.211, 10.468, 11.468], [0.237, 0.528, 6.02], [6.647, 10.227, 7.832], [4.456, 2.57, 5.714], [3.451, 2.866, 6.97], [7.997, 9.207, 11.189], [1.895, 8.942, 5.878], [2.131, 4.54, 11.582], [9.952, 2.892, 6.841], [6.951, 3.549, 5.343], [3.434, 4.455, 7.252], [9.718, 8.455, 5.726], [8.378, 7.651, 6.261], [3.977, 2.009, 11.309], [1.797, 3.524, 10.357], [3.227, 8.516, 6.732], [9.131, 10.19, 11.808], [0.807, 4.725, 12.477], [0.961, 10.304, 12.908], [3.613, 6.975, 6.405], [5.293, 5.42, 10.977], [5.761, 3.458, 12.59], [6.135, 9.835, 6.335], [8.981, 6.305, 10.369], [0.512, 7.299, 9.171], [7.743, 7.891, 12.086], [0.296, 9.447, 7.932], [5.799, 5.492, 6.709], [5.963, 5.056, 12.414], [1.073, 9.542, 10.41], [1.438, 0.067, 23.127], [5.273, 8.821, 22.648], [2.085, 1.911, 19.071], [0.07, 0.071, 24.6], [9.405, 6.764, 20.793], [9.275, 1.816, 24.227], [1.437, 7.067, 23.126], [9.275, 8.815, 24.23], [2.15, 9.699, 18.092], [10.159, 1.759, 18.578], [4.272, 3.447, 20.133], [10.336, 8.906, 19.772], [5.318, 7.07, 24.606], [6.132, 6.792, 18.592], [8.13, 0.066, 24.655], [5.331, 9.189, 20.517], [2.55, 1.817, 22.843], [8.417, 4.922, 20.581], [8.864, 3.389, 16.727], [3.241, 7.476, 16.6], [0.071, 7.07, 24.6], [8.13, 3.567, 24.654], [4.022, 8.816, 24.231], [6.687, 7.067, 23.132], [5.143, 8.717, 18.57], [0.023, 5.323, 22.643], [1.859, 3.726, 15.488], [7.798, 1.817, 22.844], [7.937, 8.014, 18.694], [9.697, 3.542, 20.526], [6.042, 3.293, 19.148], [1.438, 3.567, 23.126], [8.528, 8.596, 20.74], [8.129, 7.066, 24.657], [5.318, 0.069, 24.604], [7.799, 5.318, 22.843], [0.014, 7.279, 17.385], [3.748, 9.243, 17.068], [7.801, 8.816, 22.844], [5.319, 3.569, 24.606], [4.022, 5.316, 24.232], [4.579, 6.308, 19.732], [1.885, 3.586, 21.051], [4.023, 1.816, 24.233], [8.563, 1.472, 17.351], [6.805, 7.391, 20.906], [0.023, 8.821, 22.643], [5.272, 5.322, 22.649], [5.808, 6.408, 16.771], [0.07, 3.568, 24.598], [2.877, 3.568, 24.654], [0.466, 5.303, 15.071], [9.572, 6.434, 13.08], [3.121, 1.81, 20.746], [6.901, 3.642, 21.028], [6.687, 0.066, 23.132], [7.049, 10.082, 20.844], [7.156, 1.754, 18.637], [1.853, 5.344, 19.146], [2.878, 0.067, 24.655], [0.515, 6.92, 19.545], [0.023, 1.822, 22.641], [2.551, 8.817, 22.84], [1.594, 0.298, 20.988], [9.274, 5.317, 24.228], [6.686, 3.567, 23.132], [5.271, 1.822, 22.648], [3.166, 5.31, 20.639], [1.871, 6.979, 21.017], [2.877, 7.067, 24.653], [0.84, 0.168, 19.132], [2.55, 5.317, 22.842], [3.455, 4.744, 15.466], [3.775, 9.09, 13.991], [5.165, 3.1, 17.26], [4.356, 0.315, 20.383], [9.43, 10.084, 17.684], [4.45, 2.066, 16.081], [3.14, 7.621, 13.716], [4.328, 2.061, 14.199], [2.68, 10.059, 15.089], [3.167, 3.946, 12.689], [7.117, 5.015, 18.94], [8.063, 3.224, 15.141], [0.036, 0.447, 15.487], [5.419, 6.008, 13.569], [4.477, 6.424, 15.306], [0.805, 4.005, 17.148], [9.81, 5.312, 18.739], [7.771, 1.541, 15.44], [6.685, 4.011, 15.143], [0.696, 3.494, 19.211], [10.049, 5.504, 16.903], [1.257, 0.568, 14.466], [8.641, 5.841, 16.285], [9.038, 8.455, 17.334], [8.241, 8.477, 15.984], [4.853, 0.536, 16.588], [4.976, 8.737, 15.11]]}, "structure_after_r2SCAN": {"cell_angstrom": [10.5, 10.5, 30.0], "elements": "O O Si Si O O O O O Si O O O Si Si Si O O Si O Si O O Si O Si O Si O O O O O O O Si Si O Si O Si Si Si O O O Si Si O Si O O O O Si O O Si O O O O O O Si O O O O O Si O Hf O O O O Hf Hf Hf O O O O O Hf O Hf O Hf O O O O Hf Hf O O Hf O O O Hf Hf Hf O O O O Hf O O Hf O O Hf Hf O O O O O O O O Hf O Hf O O O O Hf O O O Hf Hf O Hf O O Hf O O V O O O V O O O O O V O O Zr O O O O Zr V V O V O O O", "tags": "010111000101001111101011001110110110000000100001010000011011101101010011221212221111212121112222121211121222112221121122122111121112122122211212111111111111111111111111111", "positions_angstrom": [[4.548, 9.423, 6.385], [9.883, 3.517, 9.428], [1.286, 8.733, 8.994], [0.639, 2.566, 9.847], [1.654, 2.04, 13.955], [4.18, 10.327, 9.885], [8.358, 1.677, 8.555], [8.595, 7.397, 7.848], [8.01, 4.345, 7.66], [4.334, 6.364, 10.361], [7.079, 8.586, 5.895], [0.376, 1.536, 11.061], [4.397, 6.359, 8.772], [4.321, 5.8, 7.275], [10.368, 5.003, 13.511], [4.943, 9.426, 11.008], [8.761, 8.806, 9.823], [7.663, 5.163, 12.2], [8.552, 6.453, 11.926], [0.946, 1.65, 8.537], [9.367, 7.413, 9.259], [2.76, 8.645, 8.306], [6.015, 1.58, 9.779], [4.401, 2.704, 12.646], [8.089, 6.135, 5.669], [7.242, 4.876, 6.316], [6.538, 9.757, 10.985], [4.397, 1.442, 9.78], [4.364, 9.796, 12.486], [6.336, 0.711, 5.413], [2.988, 2.009, 16.268], [2.906, 5.837, 10.924], [6.229, 2.314, 7.452], [4.622, 7.879, 10.795], [9.426, 3.71, 13.738], [0.662, 1.818, 6.926], [0.393, 9.435, 6.319], [3.767, 2.085, 8.387], [6.037, 2.273, 5.855], [2.039, 2.406, 6.35], [8.977, 3.139, 8.124], [6.831, 1.205, 8.453], [0.232, 10.479, 11.452], [0.237, 0.528, 6.02], [6.647, 10.227, 7.832], [4.456, 2.57, 5.714], [3.451, 2.866, 6.97], [8.037, 9.208, 11.206], [1.895, 8.942, 5.878], [2.248, 4.484, 11.513], [9.952, 2.892, 6.841], [6.951, 3.549, 5.343], [3.434, 4.455, 7.252], [9.718, 8.455, 5.726], [8.378, 7.651, 6.261], [3.965, 1.946, 11.262], [1.888, 3.51, 10.265], [3.227, 8.516, 6.732], [9.142, 10.253, 11.764], [0.886, 4.707, 12.311], [0.917, 10.176, 12.908], [3.613, 6.975, 6.405], [5.493, 5.368, 10.819], [5.832, 3.391, 12.426], [6.135, 9.835, 6.335], [9.006, 6.301, 10.372], [0.512, 7.299, 9.171], [7.852, 7.893, 12.127], [0.296, 9.447, 7.932], [5.799, 5.492, 6.709], [6.08, 4.981, 12.284], [1.088, 9.551, 10.401], [1.79, -0.271, 22.916], [5.625, 8.483, 22.437], [2.414, 1.599, 18.868], [0.422, -0.268, 24.389], [9.759, 6.455, 20.612], [9.627, 1.478, 24.017], [1.789, 6.729, 22.915], [9.627, 8.477, 24.019], [2.467, 9.422, 17.962], [10.502, 1.522, 18.315], [4.635, 3.112, 19.94], [10.67, 8.594, 19.588], [5.67, 6.732, 24.395], [6.49, 6.474, 18.421], [8.482, -0.272, 24.445], [5.662, 8.881, 20.337], [2.902, 1.479, 22.633], [8.773, 4.614, 20.382], [9.144, 3.201, 16.521], [3.463, 7.26, 16.481], [0.422, 6.731, 24.39], [8.482, 3.229, 24.444], [4.374, 8.477, 24.02], [7.038, 6.729, 22.922], [5.484, 8.402, 18.395], [0.374, 4.984, 22.432], [2.128, 3.581, 15.251], [8.15, 1.479, 22.633], [8.271, 7.721, 18.486], [10.074, 3.257, 20.316], [6.425, 2.946, 18.962], [1.789, 3.229, 22.916], [8.875, 8.272, 20.544], [8.481, 6.728, 24.446], [5.67, -0.27, 24.394], [8.151, 4.98, 22.632], [0.365, 6.998, 17.211], [4.09, 8.987, 16.989], [8.152, 8.478, 22.633], [5.67, 3.23, 24.396], [4.374, 4.978, 24.022], [4.921, 6.005, 19.548], [2.234, 3.262, 20.839], [4.375, 1.477, 24.022], [8.969, 1.205, 17.012], [7.157, 7.055, 20.691], [0.375, 8.483, 22.433], [5.624, 4.983, 22.438], [6.108, 6.207, 16.586], [0.422, 3.23, 24.388], [3.229, 3.23, 24.444], [0.711, 5.162, 14.916], [9.688, 6.393, 13.078], [3.451, 1.488, 20.535], [7.288, 3.288, 20.817], [7.039, -0.272, 22.922], [7.382, 9.757, 20.656], [7.537, 1.463, 18.314], [2.21, 5.034, 18.935], [3.23, -0.272, 24.444], [0.877, 6.628, 19.361], [0.374, 1.484, 22.431], [2.903, 8.479, 22.629], [1.932, -0.02, 20.782], [9.626, 4.978, 24.018], [7.038, 3.229, 22.922], [5.623, 1.484, 22.438], [3.521, 4.965, 20.429], [2.23, 6.652, 20.817], [3.229, 6.728, 24.443], [1.129, -0.108, 18.943], [2.902, 4.979, 22.631], [3.749, 4.534, 15.395], [3.816, 8.931, 13.918], [5.418, 2.868, 17.116], [4.701, 0.004, 20.148], [9.785, 9.805, 17.548], [4.646, 1.887, 15.951], [3.174, 7.482, 13.616], [4.502, 1.958, 14.084], [2.724, 9.907, 14.99], [3.22, 3.859, 12.682], [7.454, 4.69, 18.737], [8.251, 3.113, 14.978], [0.13, 0.548, 15.49], [5.445, 5.939, 13.379], [4.702, 6.248, 15.219], [1.094, 3.793, 16.92], [10.129, 5.043, 18.556], [7.96, 1.43, 15.2], [6.872, 3.913, 14.986], [1.052, 3.198, 18.98], [10.312, 5.259, 16.744], [1.346, 0.451, 14.409], [8.898, 5.656, 16.143], [9.392, 8.186, 17.153], [8.627, 8.283, 15.784], [5.009, 0.329, 16.421], [5.09, 8.567, 14.971]]}, "run_times": ["melt and quench of 2 cells with the learned potential PET-MAD, 64 runs (171 atoms): 2,370 to 6,006 s each on 4 vCPUs (AMD EPYC, Intel Xeon).", "r²SCAN relaxation, 128 runs (171 atoms): 114 to 1,258 s each on 16 vCPUs (AMD EPYC, Intel Xeon).", "HSE06 single point, 3 runs (171 atoms): 1,173 to 1,382 s each on 16 vCPUs (Intel Xeon)."]}